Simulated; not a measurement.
{"formula": "FeCoGe4", "space_group": "Cmmm", "property": "surface energy and work function", "of": {"face": "(1 1 1)", "termination": "2 Ge, with FeCo at 0.76 Å beneath it as cut"}, "method": {"name": "r²SCAN on a slab", "program": "dft", "known_error": "In our r²SCAN tests on four faces of Fe and Ni, work functions were 0.25 to 1.0 eV too low, and Fe's mean surface energy matched measurement; other magnets' are untested."}, "notes": ["The slab was started in the crystal's magnetic order, and no other was tried at the face.", "The surface stress is rough: in our test on one face of a metal, it went from 0.8 to 1.9 N/m with the mesh and the thickness.", "The moments are sizes, for each element's outermost atoms, however deep those lie. Each is within a sphere whose radius is about 0.4 of its atom's shortest bond, so a change in that bond at the face changes the value by that alone.", "The cut breaks 5.4 Co–Ge (2.33 Å) and 5.4 Fe–Ge (2.32 Å) bonds per nm², for the two new faces together.", "The slab is bare and stoichiometric. A learned potential (PET-OMat) chose its cut and starting positions, from which r²SCAN relaxed it. A reconstruction may have been missed, and no other thickness was tried.", "The remaining notes are on the crystal's structure and ground state.", "r²SCAN puts the magnetic metals Cr, Fe and Co too low in energy beside many of their compounds, so one that has been made can seem unstable, most of all where that element is among its competing phases.", "r²SCAN can give a metal moments that are too large, or that the real one lacks, and can choose the wrong order."], "caution": "Some of these results are doubtful; see the notes after them.", "values": {"surface_energy_J_per_m2": 1.16, "work_function_eV": 4.3, "tensile_surface_stress_averaged_over_directions_N_per_m": -0.9, "outer_atoms_move_out_from_slab_middle_A": {"Ge": -0.25}, "moment_within_spheres_of_topmost_atoms_μB": {"Co": 0.14, "Fe": 1.56}, "their_moment_within_spheres_in_the_crystal_μB": {"Co": 0.55, "Fe": 0.82}}, "structure": {"cell": {"a": 8.13, "b": 8.111, "c": 3.019}, "sites": [["Fe", "2a", 0, 0, 0], ["Co", "2c", 0.5, 0, 0.5], ["Ge", "4g", 0.2818, 0, 0], ["Ge", "4j", 0, 0.2167, 0.5]], "relaxed_in": "r²SCAN", "starting_structure": "a calculated one from the Alexandria database", "slab": {"atoms": 24, "thickness_A": 10.7, "surface_cell": {"a": 5.74, "b": 6.49, "gamma": 90.1}}}, "ground_state": {"method": "r²SCAN", "program": "dft", "energy_above_hull_meV_per_atom": 191, "magnetic_order": "ferromagnetic"}, "notes_on_the_results": {"notes": ["Those differ slightly, which adds to the error of any difference between the runs, and can by itself fail a check."]}, "run_times": {"this_property": ["The learned potential PET-OMat, first guess at the structure, which DFT may not use (6 atoms): 8 s on 4 vCPUs (AMD EPYC).", "The learned potential PET-OMat, screening and relaxations of candidate slabs, 3 runs (at most 96 atoms): from 50 s (1 face) to 4.2 min (13 faces) on 16 vCPUs (Intel Xeon), summing to 6.1 min.", "r²SCAN relaxation in a fixed cell, 4 runs (spin-polarised, cell with vacuum): from 42 s (12 atoms, 84 k-points, 6 steps) to 1.7 min (24 atoms, 48 k-points, 7 steps) on 16 vCPUs (AMD EPYC), summing to 5.7 min.", "r²SCAN single point, 10 runs (spin-polarised): from 29 s (6 atoms, 2,160 k-points) to 1.9 min (24 atoms, 90 k-points, cell with vacuum) on 16 vCPUs (AMD EPYC), summing to 10 min.", "r²SCAN relaxation in a fixed cell, with its SCF unconverged (24 atoms, 42 k-points, spin-polarised, cell with vacuum, 3 steps): 19 min on 16 vCPUs (AMD EPYC).", "r²SCAN relaxation in a fixed cell (24 atoms, 42 k-points, spin-polarised, cell with vacuum, 25 steps): 71 min on 32 vCPUs (AMD EPYC).", "Together these used 49 vCPU-hours.", "These runs were for 5 cuts of its faces together."]}}